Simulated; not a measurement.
{"formula": "BaAg2O2", "space_group": "I4_1/amd", "property": "point defect", "of": {"defect": "N on O's site"}, "method": {"name": "r²SCAN supercell at one k-point, searched from several starting structures in PBEsol, corrected for its size, and set against HSE06's band edges", "program": "VASP 6.6.1, with our DFT code for the band edges and the permittivity, and pydefect 0.10.1 for the correction", "known_error": "Twenty-four acceptors' levels were 0.26 eV from measured ones on average, and mostly too deep; formation energies were 0.5 eV off for Schottky and Frenkel pairs, nearly all in halides, and a like calculation of neutral oxygen vacancies was 0.8 eV off."}, "notes": ["Charges from +1 to −1 were calculated, in a supercell of 50 atoms whose images lie 10.7 Å apart. There, at one mean-value k-point, away from Γ, VASP relaxed nine defect structures with PBEsol, and then, with r²SCAN, the best at each charge that the defect held. A relaxation stops, often at its first step in the second functional, once it is predicted to gain under 4 meV more in the first or 8 meV in the second, and that gain is counted. One that runs out of steps may have up to 50 meV left. The size correction (after Kumagai and Oba) uses a static permittivity of 10.4 to 19.9 by axis.", "Each charge's spin was chosen at a k-point that splits degenerate levels, and in PBEsol unless another came close there, so a higher one may be the true one. Only the nearest neighbours are listed, so longer bonds may be left out. HSE06 often makes so wide a gap too narrow, by a few tenths of an eV or, in the widest, by over 2 eV, so levels may lie further from one edge or both than is given, and one just inside the true gap may be missed. The edges' error also passes into the formation energies of charged states, and of those with a shallow or localised carrier.", "The remaining notes are on the crystal's structure and ground state.", "r²SCAN puts Cu's and Ag's filled d levels too high, so such a compound's gap is typically 0.8 to 1.5 eV too narrow, and can close."], "caution": "Some of these results are doubtful; see the notes after them.", "structure": {"origin_choice": 2, "cell": {"a": 5.856, "c": 10.813}, "sites": [["Ag", "8c", 0, 0, 0], ["Ba", "4b", 0, 0.25, 0.375], ["O", "8e", 0, 0.25, 0.1363]], "relaxed_in": "r²SCAN", "starting_structure": "a calculated one from the Materials Project"}, "values": {"host_band_gap_eV": 3.06, "stable_charges": [1, 0, -1], "transition_levels": [{"charges": "+1/0", "above_valence_band_eV": 0.73, "below_conduction_band_eV": 2.33}, {"charges": "0/-1", "above_valence_band_eV": 1.54, "below_conduction_band_eV": 1.52}], "formation_energy_with_fermi_level_at_valence_band_top_eV": {"+1": 3.81, "0": 4.54, "-1": 6.08}, "formation_energy_with_fermi_level_in_mid_gap_eV": 4.54, "growth_for_these_energies": {"chemical_potentials_from_elements_at_0_K_eV": {"N": -1.03, "O": -0.7}, "in_equilibrium_with": ["the phases into which the crystal would decompose, in its place", "elemental Ag", "N₂ gas at 1000 K and 1 bar", "solid BaAgO₂ from the Materials Project", "solid Ba₂AgO₃ (structure by analogy)"]}, "unpaired_electrons": {"+1": 2, "0": 1, "-1": 0}, "capture_of_a_carrier": {"charge_before": -1, "captures": "hole", "zero_phonon_line_eV": 1.54, "relaxation_energy_eV": 0.45, "mean_phonon_energy_meV": 36, "huang_rhys_factor": 12.5, "classical_barrier_to_nonradiative_capture_eV": 0.65, "emission_peak_if_radiative_eV": 1.09, "emission_width_at_300_K_eV": 0.39}}, "ground_state": {"method": "r²SCAN", "program": "our DFT code", "energy_above_hull_meV_per_atom": 17, "magnetic_order": "none"}, "notes_on_the_results": {"notes": ["Aligned by the mean electrostatic potential, HSE06's valence-band top lies 0.65 eV below r²SCAN's, and its conduction-band bottom 0.27 eV above r²SCAN's, whose gap is 2.13 eV with the supercell's settings. Unless it is said below, a deep level stays put while those edges move, so its depth changes by that edge's shift.", "At a charge of −1, it has 2 Ag at 2.05 Å and 3 Ba at 2.56 to 2.89 Å, where O had 2 Ag at 2.08 Å and 3 Ba at 2.58 to 2.93 Å. At a charge of 0, with one unpaired electron and 72% of the atoms' spin on one N, it has 2 Ag at 2.03 Å and 3 Ba at 2.75 to 3.02 Å, where O had 2 Ag at 2.08 Å and 3 Ba at 2.58 to 2.93 Å. At a charge of +1, with two unpaired electrons and 47% of the atoms' spin on one N, it has 2 Ag at 2.02 Å and 2 Ba at 2.79 to 3.09 Å, where O had 2 Ag at 2.08 Å and 3 Ba at 2.58 to 2.93 Å (of which 1 Ba is now 3.13 Å away).", "By these energies the crystal can't form from O₂ at 1000 K and 1 bar (−1.10 eV for O), so, of the growths that its competing phases allow, the one that needs the least of that gas is taken, whether or not it is the best. These energies put the crystal 17 meV per atom above its competing phases of other formulas, which is within the functional's error, so it is taken as level with them, which narrows the chemical potentials' range or fixes them.", "At a charge of −1 the defect can capture a hole from the valence-band top, which frees 1.54 eV. The atoms then move, by 2.7 amu^½ Å in mass-weighted distance, and give 0.45 eV to phonons, so the emission peaks at 1.09 eV. Of that relaxation, 0.24 eV is the correction for the cell's size, mostly for the ions' polarisation beyond it. The motion and its forces are only those within the cell. By the forces that set off that motion, the phonons' mean energy is 36 meV, and so the Huang–Rhys factor is 13. That makes the band 0.30 eV wide at half its height in the cold, and 0.39 eV at 300 K. The two states' parabolas cross 0.65 eV up, which is the classical barrier to capture without light. Any error in HSE06's gap passes into these energies. Stiff modes rule the phonons' mean energy, so the Huang–Rhys factor is a lower bound. In our tests in GaN, this method's emission peaks were 0.15 to 0.9 eV too low."]}, "run_times": {"this_property": ["Our DFT code, r²SCAN single point (10 atoms, 75 k-points): 5 s on 4 vCPUs (Intel Xeon Platinum 8488C).", "Our DFT code, HSE06 single point (10 atoms, 75 k-points): 20 s on 16 vCPUs (AMD EPYC).", "Our DFT code, r²SCAN single point with band energies (10 atoms, 5×5×5 k-mesh, bands at 4 k-points): 8 s on 4 vCPUs (AMD EPYC).", "Our DFT code, r²SCAN DFPT Γ-point phonons, permittivity and Born charges with their ground state (10 atoms, 75 k-points, further k-points of its own for the field's response): 18 s on 16 vCPUs (AMD EPYC).", "pydefect, finite-size charge corrections, 10 runs: 2 to 3 s each on 4 vCPUs (AMD EPYC), summing to 25 s.", "Its runs, timed or not, include those on the perfect crystal, and any on an element, but not those behind its hull of competing phases."]}}